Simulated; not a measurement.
{"formula": "BaCa2(PO4)2", "space_group": "R-3", "property": "band gap", "method": {"name": "HSE06, without phonons or spin–orbit coupling, but for the values that name the coupling", "program": "dft"}, "notes": ["Coordinates of k are in the reciprocal axes of the conventional cell."], "structure": {"cell": {"a": 5.35, "c": 19.74}, "sites": [["Ba", "3a", 0, 0, 0], ["Ca", "6c", 0, 0, 0.2046], ["P", "6c", 0, 0, 0.4114], ["O", "6c", 0, 0, 0.3336], ["O", "18f", 0.0281, 0.4472, 0.2284]], "relaxed_in": "r²SCAN", "starting_structure": "a calculated one from the Open Quantum Materials Database"}, "values": {"band_gap_eV": 7.54, "gap_type": "indirect", "valence_top_at": "zone-boundary point k = (0, 0, 1.5)", "conduction_bottom_at": "Γ", "least_direct_gap_eV": 7.79, "least_direct_gap_at": "Γ", "band_gap_with_spin_orbit_eV": 7.53}, "ground_state": {"method": "r²SCAN", "program": "dft", "energy_above_hull_meV_per_atom": 40, "band_gap_eV": 6.43, "magnetic_order": "none"}, "notes_on_the_results": {"notes": ["The gap with spin–orbit coupling is HSE06's, less the 0.01 eV that the coupling takes from the gap in r²SCAN on this structure."], "on_the_method": {"known_error": "In our tests on 19 crystals other than halides to which it gave over 6 eV, HSE06 missed the measured gap, mostly an edge of absorption, by 0.65 eV on average, and was usually too narrow."}}, "run_times": {"this_property": ["HSE06 single point with band energies (13 atoms, 32 k-points, bands at 3 k-points): 14 s on 16 vCPUs (AMD EPYC).", "r²SCAN+SOC single point with band energies (13 atoms, 81 k-points, with a search for the band edges over many further k-points): 13 s on 16 vCPUs (AMD EPYC).", "Together these used 7.2 vCPU-minutes.", "Of these, the runs added for a study of the band edges with spin–orbit coupling (methods run: r²SCAN+SOC) used 3.5 vCPU-minutes.", "A calculation may also rest on runs that weren't added for it."]}}